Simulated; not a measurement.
{"formula": "CaB6O10", "space_group": "P2_1/c", "property": "pair of antisites", "of": {"defect": "B and Ca on each other's sites", "ends_as": "another defect, in which an exchanged atom lies far from the site that it was given", "charge": 0}, "method": {"name": "r²SCAN supercell, relaxed in a fixed cell", "program": "dft", "known_error": "It wasn't checked against measurement; in our tests larger cells changed it by up to 0.52 eV, and may change it by more where the two atoms aren't neighbours or leave their sites."}, "notes": ["Two nearby atoms of unlike elements, from among B and Ca, were exchanged in a supercell of 136 atoms that repeats every 9.9 Å, and all atoms were relaxed in the fixed cell.", "Only the neutral defect was calculated, though in a crystal with a gap a charged one may cost less.", "An element's sites are numbered in the order in which the structure lists them.", "The remaining notes are on the crystal's structure and ground state.", "The gap in r²SCAN is typically 20 to 30% too narrow, by our tests."], "caution": "Some of these results are doubtful; see the notes after them.", "structure": {"cell": {"a": 9.81, "b": 8.715, "c": 9.094, "beta": 116.8}, "sites": [["Ca", "4e", 0.2208, 0.1155, 0.4611], ["B", "4e", 0.0824, 0.0254, 0.7641], ["B", "4e", 0.0815, 0.735, 0.3776], ["B", "4e", 0.2167, 0.53, 0.5624], ["B", "4e", 0.3251, 0.5542, 0.2532], ["B", "4e", 0.4433, 0.1199, 0.2808], ["B", "4e", 0.4981, 0.2277, 0.0596], ["O", "4e", 0.0237, 0.6331, 0.2495], ["O", "4e", 0.0509, 0.6124, 0.8504], ["O", "4e", 0.1547, 0.0768, 0.9362], ["O", "4e", 0.169, 0.6822, 0.5344], ["O", "4e", 0.1961, 0.033, 0.6982], ["O", "4e", 0.3189, 0.0064, 0.219], ["O", "4e", 0.3741, 0.6382, 0.3966], ["O", "4e", 0.4048, 0.549, 0.1632], ["O", "4e", 0.4216, 0.2308, 0.1531], ["O", "4e", 0.4302, 0.1902, 0.4192]], "relaxed_in": "r²SCAN", "starting_structure": "a calculated one from the Materials Project"}, "values": {"energy_to_exchange_two_nearby_atoms_eV": 4.78}, "ground_state": {"method": "r²SCAN", "program": "dft", "energy_above_hull_meV_per_atom": 0, "magnetic_order": "none"}, "notes_on_the_results": {"notes": ["The cheapest pair is B6–Ca (2.81 Å), whose exchange takes 4.78 eV.", "The exchanged Ca ends 1.1 Å and the exchanged B ends 1.1 Å from the site that it was given, so the energy is that of what the swap turns into, and not of a plain pair of antisites. The distances that shorten by 0.4 Å or more, to under 3.6 Å, are 3 B–O from 2.34 to 1.40 Å, 3 Ca–O from 3.20 to 2.47 Å, 1 B–O from 2.77 to 1.60 Å, 1 Ca–O from 3.76 to 2.59 Å, 1 B–Ca from 3.66 to 2.82 Å, 1 B–Ca from 3.66 to 2.97 Å and 48 more, which may include new bonds. In all, 4 B, 1 Ca and 6 O move by 0.6 to 1.3 Å.", "The crystal's gap in r²SCAN is 6.48 eV, and the swap leaves 4.0 electrons in it, about 0.5 eV above the valence band. Further filled levels lie up to about 0.2 eV above the valence band.", "One Ca lies 7.7 Å away, about as far as the supercell reaches, yet its bond to one O, which is 6.1 Å from the defect, goes from 2.74 to 2.64 Å. So the distortion may be that of the defect and its copies together, and a lone one's may differ. A learned potential (PET-OMat) finds that B6–Ca (2.81 Å) goes back, so DFT started that pair from the undistorted crystal. Also relaxed: B1–Ca (3.56 Å), 0.06 eV higher; B2–Ca (3.54 Å), 0.67 eV higher; B2–Ca (3.34 Å) from a pushed guess, 0.74 eV higher; B2–Ca (3.34 Å) from its first guess, 0.77 eV higher; B4–Ca (2.80 Å), 1.22 eV higher; B3–Ca (3.82 Å), 1.46 eV higher; B1–Ca (3.01 Å), 2.84 eV higher. Further pairs were relaxed only with that potential, which puts B6–Ca (4.42 Å), B6–Ca (4.96 Å), B1–Ca (3.66 Å) and 4 more higher, though it can misrank them."]}, "run_times": {"this_property": ["The learned potential PET-OMat, relaxations of a supercell with an antisite pair, 2 runs (136 atoms): 4.3 min (4 defect positions) and 12 min (10 defect positions) on 16 vCPUs.", "r²SCAN relaxation in a fixed cell, 11 runs (136 atoms, 4 k-points): from 33 s (6 steps) to 82 s (20 steps) on 16 vCPUs (AMD EPYC), summing to 8.6 min.", "r²SCAN single point, 21 runs: from 13 s (68 atoms, 24 k-points) to 47 s (136 atoms, 12 k-points) on 16 vCPUs (AMD EPYC), summing to 12 min.", "r²SCAN single point (68 atoms, 8 k-points): 18 s on 4 vCPUs (AMD EPYC).", "Together these used 9.9 vCPU-hours.", "Its runs, timed or not, include those on the perfect crystal."]}}